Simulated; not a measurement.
{"formula": "CuMg2V2O8", "space_group": "P2_1/c", "property": "effective masses", "method": {"name": "r²SCAN without spin–orbit coupling or phonons, as the bare bands' conductivity masses, averaged over each edge's carriers at 300 K", "program": "The DFT code and BoltzTraP2 26.3.1", "known_error": "We have no test on magnets or on bands as narrow as its electrons' and holes', whose masses depend strongly on the functional, and whose real carriers often hop as small polarons."}, "notes": ["A carrier's mass is the harmonic mean over directions.", "The distance to the next band is the least at one k-point, among the states within 0.1 eV of the edge.", "A density-of-states mass is that of one band with both spins which would hold as many carriers.", "The moments are held in their order, which a real crystal may have lost at 300 K. Another order, even of nearly the same energy, can halve or double a heavy mass.", "Coordinates of k are in the reciprocal axes of the conventional cell.", "The remaining notes are on the crystal's structure and ground state.", "r²SCAN can choose the wrong magnetic order, or give one to a crystal that really has none."], "caution": "Some of these results are doubtful; see the notes after them.", "structure": {"cell": {"a": 6.388, "b": 8.12, "c": 6.162, "beta": 115.99}, "sites": [["Cu", "2a", 0, 0, 0], ["Mg", "4e", 0.2709, 0.2492, 0.3836], ["V", "4e", 0.2425, 0.6248, 0.1375], ["O", "4e", 0.0059, 0.2385, 0.0019], ["O", "4e", 0.225, 0.5025, 0.3571], ["O", "4e", 0.2461, 0.5029, 0.923], ["O", "4e", 0.4999, 0.2295, 0.2402]], "relaxed_in": "r²SCAN", "starting_structure": "a calculated one from the Materials Project"}, "values": {"electron_mass_mₑ": 4.8, "electron_masses_by_direction_mₑ": {"along b": 2.6, "at 26° from c": 5.2, "at 26° from the normal to the bc plane": 24}, "electron_density_of_states_mass_mₑ": 4.0, "effective_density_of_conduction_states_at_300_K_per_cm3": 2e+20, "conduction_bottom_at": "zone-boundary point k = (0.5, 0, 0)", "distance_to_the_next_conduction_band_of_its_spin_eV": 0.03, "distance_to_the_conduction_bottom_of_the_other_spin_eV": 1.53, "hole_mass_mₑ": 22, "hole_masses_by_direction_mₑ": {"at 12° from the normal to the ab plane": 12, "at 12° from a": 37, "along b": 41}, "hole_density_of_states_mass_mₑ": 16, "effective_density_of_valence_states_at_300_K_per_cm3": 1.5e+21, "valence_top_at": "near k = (0.55, 0, −0.44)", "distance_to_the_next_valence_band_of_its_spin_eV": 0.0, "distance_to_the_valence_top_of_the_other_spin_eV": 0.1}, "ground_state": {"method": "r²SCAN", "program": "dft", "energy_above_hull_meV_per_atom": 8, "magnetic_order": "ferromagnetic", "kind_of_order_is_decided_in_this_method": false}, "notes_on_the_results": {"notes": ["The valence band comes within 0.02 eV of its top at a point near k = (0.4, 0.22, −0.5) too.", "HSE06 puts the valence top at zone-boundary point k = (0.5, 0, 0), so the holes' masses may differ from these.", "The gap of these bands, 1.38 eV, is well under HSE06's, 3.59, but HSE06 can overstate the gaps of such compounds, so either may be the nearer.", "The remaining notes are on the crystal's structure and ground state.", "The magnetic order is undecided, since the lowest states are too close to rank with confidence.", "Without a U, the gap in r²SCAN of a compound with moments on an open d shell can be several times too narrow."]}, "run_times": {"this_property": ["r²SCAN single point with band energies, 6 runs (26 atoms, 144 k-points, spin-polarised): from 24 s (bands at 2 k-points) to 66 s (bands at 320 k-points) on 16 vCPUs (AMD EPYC), summing to 4.3 min.", "BoltzTraP2, band interpolation and Boltzmann transport (26 atoms, 6 bands, 424 irreducible k-points): 6 s on 4 vCPUs (AMD EPYC).", "Together these used 69 vCPU-minutes."]}}